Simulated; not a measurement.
{"title": "Selective deposition: the packing of a layer of SiMe₂(nBu)(NMe₂) [butyl(dimethylamino)dimethylsilane] on amorphous HfO₂ with 6.7 OH per nm²", "series": [{"series": "Selective deposition: a layer of SiMe₂(nBu)(NMe₂) [butyl(dimethylamino)dimethylsilane] on each surface", "what_changes": "the surface"}, {"series": "Selective deposition: a layer of each inhibitor on amorphous HfO₂ with 6.7 OH per nm²", "what_changes": "the inhibitor"}], "layer": "a layer of SiC₆H₁₅ from SiMe₂(nBu)(NMe₂), held by Si–O bonds, in place of some of the face's H", "equation": "SiMe₂(nBu)(NMe₂) + H* → SiC₆H₁₅* + C₂H₇N", "notation": "A star marks what is bound to the surface.", "method": {"slab": "The slab was cut from a glass that the learned potential PET-MAD-S 1.6 quenched from the melt, and that r²SCAN+rVV10 relaxed to zero stress. Its lower part is held, and carries three split water molecules. That potential placed the water, and annealed the slab, and r²SCAN+rVV10 then chose among several forms. For this record DFT relaxed all but the 49 held atoms of the slab's 105 (Hf₂₈H₁₄O₆₃), in a periodic cell of 11.05 by 10.82 Å at 92° (1.19 nm²) that is 32.5 Å high.", "dft": "Plane-wave PAW DFT, with a cutoff of 540 eV (around which the plane waves fade out), the Γ point alone, Gaussian smearing of 0.01 eV and a dipole correction. Each gas is one molecule in a box, at the same cutoff. Structures were converged on r²SCAN+rVV10's own forces, nearly always to 0.04 eV/Å, and to 0.1 unless a doubt says otherwise, by our optimiser, in which a learned potential only chooses the next point. Each energy is then a single point with a search for lower electronic states, magnetic ones included. The values in HSE06-D3(BJ), optB88-vdW, rev-vdW-DF2 and ωB97M-V are such single points on r²SCAN+rVV10's structures, and not those methods' own minima or saddles.", "form": "Its form is the product of a first reaction on the clean face: exchange of its NMe₂ with the face's O–H.", "search": "Molecules were added one at a time, from 333 starts in all, which the potential PET-MAD (PET-MAD-S 1.6, learned from r²SCAN without spin), with D3(BJ) added, relaxed and ranked. In that search each took the lowest site that was left, and the earlier ones kept theirs, though DFT may have preferred other sites at each coverage. The best were also annealed from 450 K with a second learned potential. At each listed coverage DFT took a few steps from the best few of each search, and relaxed the lowest. A lower packing may exist."}, "known_errors": ["This method's transition states missed our check against measurements: r²SCAN+rVV10 put 18 of 19, mostly of small molecules on silicon and metals, lower against the gas than experiments do, and was off by 0.38 eV on average (76% of their mean size, or 3.7 decades in a rate at 250 °C), and rev-vdW-DF2 by 0.30 eV (59%). A second check judged r²SCAN+rVV10's mean errors by pass marks that we fixed beforehand. Its measurements are mostly of small molecules, and its desorptions mostly of weakly bound ones, near 200 K. The 55 free-energy barriers to desorption from metals were 22% off, mostly too high, which passes, but is no better than guessing one value for all (rev-vdW-DF2 was 30% off, mostly too low, and misses). Without Au and Ag r²SCAN+rVV10's error is 32%, which would miss. The 31 on bare oxides and graphite were 18% off, which passes (rev-vdW-DF2 was 29% off, and misses). The 20 prefactors of desorption were 1.5 decades off, mostly too high, which only just passes, but is no better than guessing one value for all. The 16 free-energy barriers to a first reaction on metals were 26% off, mostly too low, which misses (rev-vdW-DF2 was 26% off, mostly too low, and misses). The 14 free-energy barriers to a layer's decomposition on metals were 51% off, mostly too high, which misses, and is no better than guessing one value for all (rev-vdW-DF2 was 50% off, and misses). The worst was four times too high, in a perfect layer that left its fragments no free site, and 3 more layers gave no value. The 10 chances that a precursor reacts at a collision were 4.2 decades off, too high in 8, which misses, and is no better than guessing one value for all (rev-vdW-DF2 was 4.0 decades off, too high in 8, and misses). About half of those references are our estimates from the dose that saturates a face, whereas the calculation is for its best site. The 12 chances that H₂ or CH₄ reacts at a collision with a metal were 1.6 decades off, too high in 12, which passes (rev-vdW-DF2 was 1.0 decades off, too high in 10, and passes). The 43 full layers' densities were 27% off, which misses. On metals the outcome was right for 42 of 43 molecules that react on heating, and 18 of 27 that leave whole, which misses. Another 5 of its slowest cases hadn't ended. No rate was checked for a precursor of Mo, Ru or Hf, on a native oxide, or for any precursor on a layer.", "Of 30 random early layers that were searched again, twice as hard and from another seed, 28 (nine on conductors) were compared in r²SCAN+rVV10, as the other two had since been given another form. The full layer's count changed in 10 (36%), by one molecule in seven and by two in three, so its density is rough. At the same coverage the mean energy of adding moved by 0.05 eV on average (4% of its mean size), either way. The first molecule's moved by over 0.1 eV in five, and by 0.69 eV (32%) at most.", "This is one patch of 1.2 nm² of one glass, whose sites differ from each other and from other patches'.", "Every molecule takes one form, that of the first on the clean face, and counts only if it lies about as close to the face as that. Later reactions, such as further bonds to the face or cross-links, are left out, as are the barriers to adding each molecule. The cell holds a whole number of molecules, so the density comes in steps of 0.84 per nm². A real layer has disorder and gaps that so small a cell can't show.", "Energies are electronic ones, extrapolated to no smearing, with no zero-point, thermal or entropy terms and no spin–orbit coupling. They hold for this slab and coverage, and the slab's size wasn't varied for this case.", "These are calculated steps on ideal slabs, and no forecast of whether or where a film grows, even where the methods agree. A rule that we built on such steps called 22 of 50 published cases of selective deposition rightly (44%), where always saying “no selectivity” gets 25."], "coverages": {"about": "An energy of adding is the equation's, for each molecule that was added since the row before, and is negative where that is favourable. Heights are those of each molecule's top atom above the clean face's four highest heavy atoms. The hidden share and the widest opening (a circle's diameter) are of the molecules' van der Waals spheres, seen from straight above. The spacing is the mean distance to the nearest molecule's foot. Charges are Bader's, for each molecule's largest fragment. All but the energies are r²SCAN+rVV10's.", "in_order": [{"molecules": 0, "per_nm2": 0.0, "protons_on_the_face": {"O–H": 8}, "dipole_e_Å": 0.45, "levels_from_the_vacuum_eV": {"highest_filled": -5.68, "lowest_empty": -1.4}}, {"molecules": 1, "per_nm2": 0.8, "energy_of_adding_eV": {"r²SCAN+rVV10": -1.43, "rev-vdW-DF2": -1.23, "optB88-vdW": -1.47, "HSE06-D3(BJ)": -1.57, "ωB97M-V": -1.49}, "bonds_to_the_face": {"Si–O": {"for_each_molecule": 1.0, "mean_Å": 1.63}}, "heights_Å": [4.3], "spacing_Å": 10.8, "hidden_share": 0.39, "widest_opening_Å": 6.4, "charge_e": 0.82, "protons_on_the_face": {"O–H": 7}, "dipole_e_Å": 0.41, "levels_from_the_vacuum_eV": {"highest_filled": -5.74, "lowest_empty": -1.45}}, {"molecules": 2, "per_nm2": 1.7, "bonds_to_the_face": {"Si–O": {"for_each_molecule": 1.0, "mean_Å": 1.65}}, "heights_Å": [2.8, 4.2], "spacing_Å": 6.0, "hidden_share": 0.78, "widest_opening_Å": 3.5, "charge_e": 0.82, "protons_on_the_face": {"O–H": 6}, "dipole_e_Å": 0.37, "levels_from_the_vacuum_eV": {"highest_filled": -5.82, "lowest_empty": -1.52}}, {"molecules": 3, "per_nm2": 2.5, "is": "the full layer", "bonds_to_the_face": {"Si–O": {"for_each_molecule": 1.0, "mean_Å": 1.64}}, "heights_Å": [3.3, 4.1, 6.3], "spacing_Å": 5.1, "hidden_share": 0.96, "widest_opening_Å": 1.1, "charge_e": 0.83, "protons_on_the_face": {"O–H": 5}, "dipole_e_Å": 0.46, "levels_from_the_vacuum_eV": {"highest_filled": -5.78, "lowest_empty": -1.39}}, {"molecules": 4, "per_nm2": 3.3, "is": "one more than the full layer", "bonds_to_the_face": {"Si–O": {"for_each_molecule": 1.0, "mean_Å": 1.65}}, "heights_Å": [6.7, 6.8, 7.4, 7.8], "spacing_Å": 4.5, "hidden_share": 0.94, "widest_opening_Å": 1.4, "charge_e": 0.83, "protons_on_the_face": {"O–H": 4}, "dipole_e_Å": 0.48, "levels_from_the_vacuum_eV": {"highest_filled": -5.77, "lowest_empty": -1.36}}]}, "full_layer": {"criterion": "By our own criterion the layer is full once further molecules would each gain over 0.7 eV less than the first, on average. That includes 0.2 eV, as its first molecule lies deeper than in the separate calculation on the clean face. The rest is the least limit that we use.", "molecules": 3, "per_nm2": 2.5, "count_by_each_method_among_the_listed_coverages": {"r²SCAN+rVV10": 3, "rev-vdW-DF2": 3, "optB88-vdW": 3, "HSE06-D3(BJ)": 3, "ωB97M-V": 3}}, "values": [{"quantity": "the energy of adding the first molecule", "eV": {"r²SCAN+rVV10": -1.43, "rev-vdW-DF2": -1.23, "optB88-vdW": -1.47, "HSE06-D3(BJ)": -1.57, "ωB97M-V": -1.49}, "agreement": "The slab's 5 methods with dispersion agree on the sign, and span 0.34 eV, or 24% of r²SCAN+rVV10's value."}, {"quantity": "the mean energy of adding a molecule, up to the full layer", "eV": {"r²SCAN+rVV10": -1.18, "rev-vdW-DF2": -1.01, "optB88-vdW": -1.28, "HSE06-D3(BJ)": -1.33, "ωB97M-V": -1.27}, "agreement": "The slab's 5 methods with dispersion agree on the sign, and span 0.32 eV, or 27% of r²SCAN+rVV10's value."}], "structure": {"about": "The full layer as r²SCAN+rVV10 relaxed it, in Å, without the hydrogens on carbon. The vacuum lies along +z.", "cell_in_the_plane": [[11.05, 0.0], [-0.3, 10.82]], "molecules": ["Si 3.33 5.04 20.41; C 1.68 4.19 20.14; C 2.97 6.74 21.12; C 8.06 4.37 22.88; C 6.59 3.94 22.92; C 5.77 4.61 21.83; C 4.33 4.12 21.70", "Si 2.30 10.93 18.26; C 2.10 9.21 18.93; C 0.58 11.65 18.18; C 6.93 11.17 21.07; C 5.62 11.87 20.77; C 4.71 11.09 19.83; C 3.41 11.84 19.48", "Si 7.97 7.52 18.61; C 6.70 7.64 19.97; C 9.08 9.02 18.60; C 8.61 2.22 17.90; C 9.32 3.47 18.41; C 8.38 4.68 18.44; C 9.06 5.99 18.83"], "atoms_of_the_face_that_they_are_bonded_to": "O 3.05 10.90 16.78; O 7.14 7.42 17.21; O 4.14 5.12 18.99"}, "run_times": ["search for a layer's packing with the learned potential PET-MAD and D3(BJ), 5 runs (127 to 215 atoms): 341 to 953 s each on 32 vCPUs (AMD EPYC, Intel Xeon).", "r²SCAN+rVV10 relaxation, with the learned potential PET-MAD choosing the steps, 3 runs (105 to 147 atoms): 23 to 172 s each on 16 vCPUs (AMD EPYC, Intel Xeon).", "r²SCAN+rVV10 single point, with a search for lower electronic states, 7 runs (105 to 189 atoms): 104 to 295 s each on 16 vCPUs (AMD EPYC, Intel Xeon).", "anneals by molecular dynamics, and relaxations with a learned potential, and not DFT, 4 runs (126 to 189 atoms): 134 to 179 s each on one shared H100.", "r²SCAN+rVV10 start of a relaxation, with the learned potential PET-MAD choosing the steps, 20 runs (126 to 189 atoms): 49 to 397 s each on 16 vCPUs (AMD EPYC, Intel Xeon).", "r²SCAN+rVV10 relaxation of a molecule in the DFT code, with the learned potential PET-MAD choosing the steps (31 atoms): 53 s on 16 vCPUs (Intel Xeon).", "r²SCAN+rVV10 single point of a molecule in the DFT code, with a search for lower electronic states (31 atoms): 72 s on 16 vCPUs (Intel Xeon).", "r²SCAN+rVV10 relaxation of a molecule in the DFT code, with the learned potential PET-MAD choosing the steps (10 atoms): 123 s on 8 vCPUs (Intel Xeon).", "r²SCAN+rVV10 single point of a molecule in the DFT code, with a search for lower electronic states (10 atoms): 84 s on 8 vCPUs (Intel Xeon).", "search for a layer's weakest molecule with the learned potential PET-MAD and D3(BJ) (171 atoms): 135 s on 16 vCPUs (AMD EPYC).", "rev-vdW-DF2 single point, with a search for lower electronic states, 6 runs (105 to 189 atoms): 49 to 200 s each on 16 vCPUs (AMD EPYC, Intel Xeon).", "optB88-vdW single point, with a search for lower electronic states, 6 runs (105 to 189 atoms): 61 to 233 s each on 16 vCPUs (AMD EPYC, Intel Xeon).", "HSE06-D3(BJ) single point, with a search for lower electronic states (105 atoms): 21 s on one H200.", "ωB97M-V single point, with a search for lower electronic states (105 atoms): 47 s on one H200.", "HSE06-D3(BJ) single point, with a search for lower electronic states, 5 runs (126 to 189 atoms): 499 to 1,049 s each on 16 vCPUs (AMD EPYC, Intel Xeon).", "ωB97M-V single point, with a search for lower electronic states, 5 runs (126 to 189 atoms): 1,780 to 5,685 s each on 16 vCPUs (AMD EPYC, Intel Xeon).", "rev-vdW-DF2 single point of a molecule in the DFT code, with a search for lower electronic states (31 atoms): 68 s on 16 vCPUs (Intel Xeon).", "optB88-vdW single point of a molecule in the DFT code, with a search for lower electronic states (31 atoms): 26 s on 16 vCPUs (AMD EPYC).", "HSE06-D3(BJ) single point of a molecule in the DFT code, with a search for lower electronic states (31 atoms): 46 s on 16 vCPUs (AMD EPYC).", "ωB97M-V single point of a molecule in the DFT code, with a search for lower electronic states (31 atoms): 77 s on 16 vCPUs (AMD EPYC).", "rev-vdW-DF2 single point of a molecule in the DFT code, with a search for lower electronic states (10 atoms): 35 s on 8 vCPUs (Intel Xeon).", "optB88-vdW single point of a molecule in the DFT code, with a search for lower electronic states (10 atoms): 36 s on 8 vCPUs (Intel Xeon).", "HSE06-D3(BJ) single point of a molecule in the DFT code, with a search for lower electronic states (10 atoms): 42 s on 8 vCPUs (Intel Xeon).", "ωB97M-V single point of a molecule in the DFT code, with a search for lower electronic states (10 atoms): 115 s on 8 vCPUs (Intel Xeon)."]}